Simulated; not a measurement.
{"formula": "Ir5Sn7", "space_group": "I4mm", "property": "vacancy", "of": {"defect": "Ir vacancy", "site": ["Ir", "8d", 0.2448, 0, 0.3243], "charge": 0}, "method": {"name": "r²SCAN supercell, relaxed in a fixed cell", "program": "dft", "known_error": "In 25 pure metals the vacancy's energy was 0.3 eV from the measured one on average and up to 1.1 eV off; no alloy or metallic compound was checked, and of magnetic compounds only two oxides, whose O vacancies were 0.3 and 0.9 eV too high."}, "notes": ["It is in a supercell of 48 atoms that repeats every 10.8 Å.", "In the compound the chemical potential of Ir is at most its element's, and wherever it is lower, the vacancy costs less by as much.", "An element's sites are numbered in the order in which the structure lists them.", "The values leave out spin–orbit coupling."], "values": {"formation_energy_with_its_atom_put_in_its_element_eV": 1.2, "the_same_with_no_atom_moved_eV": 1.36, "element_as": "fcc Ir (space group Fm-3m)", "change_of_net_moment_muB": 0.0}, "structure": {"cell": {"a": 8.577, "c": 6.503}, "sites": [["Ir", "2a", 0, 0, 0], ["Ir", "8d", 0.2448, 0, 0.3243], ["Sn", "2a", 0, 0, 0.5998], ["Sn", "4b", 0, 0.5, 0.085], ["Sn", "8c", 0.2149, 0.2149, 0.9937]], "relaxed_in": "r²SCAN", "starting_structure": "a calculated one from the Materials Project"}, "ground_state": {"method": "r²SCAN", "program": "dft", "energy_above_hull_meV_per_atom": 3, "magnetic_order": "none"}, "notes_on_the_results": {"notes": ["Of the sites that DFT relaxed, the cheapest is Ir2.", "Relaxing moves the nearest atoms: 7 Sn by between 0.07 Å inwards and 0.13 Å outwards; 3 Ir by between 0.07 Å inwards and 0.06 Å outwards.", "A learned potential (PET-OMat) gave DFT its first guesses, and found no other low minimum by pushing the atoms around this vacancy. Also relaxed: Ir1, 0.83 eV higher (its largest move is Sn's 0.19 Å)."]}, "run_times": {"this_property": ["The learned potential PET-OMat, relaxations of a supercell with a vacancy (47 atoms, 2 defect positions): 23 s on 16 vCPUs (AMD EPYC).", "r²SCAN relaxation in a fixed cell, 3 runs (16 k-points): from 35 s to 49 s (both of those: 47 atoms, 6 steps) on 16 vCPUs (AMD EPYC), summing to 2.1 min.", "r²SCAN single point, 7 runs: from 18 s (12 atoms, 768 k-points) to 3.2 min (47 atoms, 192 k-points) on 16 vCPUs (AMD EPYC), summing to 6.3 min.", "r²SCAN single point, 2 runs: 12 s (12 atoms, 4×4×4 k-mesh) and 56 s (47 atoms, 16 k-points) on 4 vCPUs (AMD EPYC).", "Together these used 2.4 vCPU-hours.", "Its runs, timed or not, include those on the perfect crystal, but not any shared ones behind its element's energy."]}}